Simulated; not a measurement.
{"formula": "BaAgVS4", "space_group": "P2_1/m", "property": "spin–orbit splittings at the band edges", "method": {"name": "r²SCAN with spin–orbit coupling", "program": "dft", "known_error": "In our tests on 11 semiconductors with no atom heavier than tellurium, r²SCAN's split-off energies were typically 5% under the measured ones (in Carrier and Wei, arXiv:cond-mat/0403409), while its gaps are usually too narrow, and its spin splittings have had only one test against measurement (Sakano et al., arXiv:1205.3005)."}, "notes": ["The bands, and so the gap, were made self-consistent with spin–orbit coupling, with no atom moved.", "The crystal has an inversion, which with time reversal keeps every level twofold, so no band's spins are split.", "Coordinates of k are in the reciprocal axes of the conventional cell.", "The remaining notes are on the crystal's structure and ground state.", "r²SCAN+rVV10 puts Cu's and Ag's filled d levels too high, so such a compound's gap is typically 0.6 to 1.1 eV too narrow, and can close."], "values": {"r²SCAN_gap_without_the_coupling_eV": 1.13, "r²SCAN_gap_with_the_coupling_eV": 1.12, "valence_top_at": "near k = (0.5, 0.08, 0)", "conduction_bottom_at": "Γ", "valence_spin_splitting_meV": 0, "valence_spin_splitting_coefficient_α_eV_Å": 0, "conduction_spin_splitting_meV": 0, "conduction_spin_splitting_coefficient_α_eV_Å": 0}, "structure": {"cell": {"a": 5.778, "b": 6.878, "c": 8.759, "beta": 108.04}, "sites": [["Ag", "2e", 0.2259, 0.25, 0.3926], ["Ba", "2e", 0.2239, 0.25, 0.9088], ["V", "2e", 0.6829, 0.25, 0.3019], ["S", "2e", 0.8362, 0.25, 0.1017], ["S", "2e", 0.9286, 0.25, 0.5396], ["S", "4f", 0.4545, -0.0018, 0.2687]], "relaxed_in": "r²SCAN+rVV10", "starting_structure": "a calculated one from the Alexandria database"}, "ground_state": {"method": "r²SCAN+rVV10", "program": "dft", "energy_above_hull_meV_per_atom": 45, "magnetic_order": "none"}, "notes_on_the_results": {"notes": ["Without the coupling, neither edge is a threefold level that lies clear of the other bands, so no split-off energy is given."]}, "run_times": {"this_property": ["r²SCAN single point (14 atoms, 30 k-points): 10 s on 4 vCPUs (AMD EPYC).", "r²SCAN single point (14 atoms, 144 k-points): 12 s on 16 vCPUs (AMD EPYC).", "r²SCAN single point with band energies (14 atoms, 30 k-points, bands at 74 k-points): 12 s on 16 vCPUs (AMD EPYC).", "r²SCAN single point with band energies, 3 runs (14 atoms, 30 k-points): from 10 s (bands at 8 k-points) to 12 s (bands at 11 k-points) on 4 vCPUs (AMD EPYC), summing to 33 s.", "r²SCAN+SOC single point with band energies (14 atoms, 30 k-points, with a search for the band edges over many further k-points): 18 s on 16 vCPUs (AMD EPYC).", "Together these used 14 vCPU-minutes."]}}